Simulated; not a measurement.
{"formula": "CoNi3Ge4", "space_group": "Pm", "property": "relaxed structure and formation energy", "method": {"name": "r²SCAN", "program": "dft", "known_error": "On alloys and other crystals with few anions or none in our tests, it missed measured formation enthalpies by 0.05 eV per atom and volumes by 1.5% on average. Its competing phases and elements may have used any of our builds. Put on one zero, their energies agreed within 0.13 meV per atom in nine of ten, but about one magnetic run in fifty ended in another state."}, "notes": ["A learned potential took the relaxation's first steps, and DFT finished it. No distortion of lower symmetry was looked for, except any that an order of spins or orbitals brings, so the crystal may be unstable against one.", "The hull is built from a list of measured and predicted phases of these elements, in the same method. Most of those were relaxed by a learned potential and then loosely by DFT, which in a few left the potential's cell as it was.", "In our tests the cohesive energies of 22 transition metals missed by 0.4 eV per atom on average, and a compound carries its elements' errors in proportion.", "The states at the Fermi level are averaged over about 0.1 eV.", "A label such as Ni1 counts that element's sites, in the structure's order.", "The formation energy is relative to ferromagnetic fcc Co (lower in r²SCAN than its usual form), ferromagnetic fcc Ni and diamond Ge.", "Our list of phases has no other structure of this formula, so none was compared.", "r²SCAN puts the magnetic metals Cr, Fe and Co too low in energy beside many of their compounds, so one that has been made can seem unstable, most of all where that element is among its competing phases. In our tests, the formation energies of CoSb, Co₂P, Zr₂Co, HfCo₂, FeGe, FeSi and Cr₃Si lay about 0.1 to 0.2 eV per atom above measured ones, but those of Pt's alloys with Cr or Fe (CrPt₃, FePt, FePt₃ and Fe₃Pt) lay about as far below."], "caution": "Some of these results are doubtful; see the notes after them.", "structure": {"cell": {"a": 5.303, "b": 3.386, "c": 5.86, "beta": 90.09}, "sites": [["Co", "1a", 0, 0, 0], ["Ni", "1a", 0.4982, 0, 0.1134], ["Ni", "1b", 0.0081, 0.5, 0.6137], ["Ni", "1b", 0.5075, 0.5, 0.5006], ["Ge", "1a", 0.311, 0, 0.7266], ["Ge", "1a", 0.8167, 0, 0.385], ["Ge", "1b", 0.1902, 0.5, 0.2216], ["Ge", "1b", 0.7014, 0.5, 0.8927]], "relaxed_in": "r²SCAN", "before_relaxation": {"source": "a guess, made by putting other elements into another crystal's structure, and relaxing or resizing it with learned potentials", "space_group": "Pm", "cell": {"a": 5.301, "b": 3.394, "c": 5.844, "beta": 90.1}, "sites": [["Co", "1a", 0, 0, 0], ["Ni", "1a", 0.4992, 0, 0.1117], ["Ni", "1b", 0.0104, 0.5, 0.612], ["Ni", "1b", 0.5101, 0.5, 0.4997], ["Ge", "1a", 0.3109, 0, 0.7238], ["Ge", "1a", 0.8176, 0, 0.3849], ["Ge", "1b", 0.1934, 0.5, 0.219], ["Ge", "1b", 0.7029, 0.5, 0.8915]]}}, "values": {"formation_energy_eV_per_atom": -0.224, "energy_above_hull_meV_per_atom": 0, "cohesive_energy_eV_per_atom": 4.5, "band_gap_eV": 0.0, "states_at_fermi_level_per_eV_per_atom": 0.31, "unenhanced_sommerfeld_coefficient_mJ_per_K2_per_mol_of_atoms": 0.72, "density_g_per_cm3": 8.29, "volume_Å3_per_atom": 13.15, "magnetic_order": "none", "list_of_orders": [{"order": "spins opposed in all of the Co–Co pairs at 3.41 Å and all at 5.85 Å (0.3 μB on Co)", "energy_meV_per_magnetic_atom": -1.6}, {"order": "no moments", "energy_meV_per_magnetic_atom": 0}], "dimensions_of_bonding": 3, "is_polar": true, "nearest_neighbours_Å": {"Co–Ge": 2.3, "Ni–Ge": 2.31}, "neighbours": {"Co": "6 Ge at 2.30 to 2.46 Å and 4 Ni (1 at 2.72, 1 at 2.74 and 2 at 2.83 Å)", "Ni1 and Ni2": "6 Ge at 2.31 to 2.49 Å, 2 Co at 2.72 to 2.83 Å and 2 Ni at 2.73 to 2.83 Å", "Ni3": "6 Ge at 2.34 to 2.52 Å and 4 Ni (1 at 2.73, 1 at 2.74 and 2 at 2.83 Å)", "Ge1 and Ge2": "1 Co at 2.30 to 2.46 Å, 5 Ni at 2.32 to 2.47 Å and 2 Ge at 2.78 to 2.84 Å", "Ge3": "4 Ni (1 at 2.34, 2 at 2.44 and 1 at 2.49 Å), 2 Co at 2.36 Å and 2 Ge at 2.78 Å", "Ge4": "4 Ni (1 at 2.31, 2 at 2.39 and 1 at 2.52 Å), 2 Co at 2.40 Å and 2 Ge at 2.84 Å"}, "shortest_distances_of_other_pairs_Å": {"Co–Co": 3.39}, "lowest_mixture_of_other_formulas": [{"formula": "NiGe", "space_group": "Pnma", "share_of_atoms": 0.75, "formation_energy_eV_per_atom": -0.263, "structure_is_from": "the Materials Project"}, {"formula": "CoGe", "space_group": "Pnma", "share_of_atoms": 0.25, "formation_energy_eV_per_atom": -0.104, "structure_is_by_analogy": true}], "energy_above_that_mixture_meV_per_atom": 0}, "notes_on_the_results": {"notes": ["The relaxed crystal is itself among the listed phases, one built by analogy with a form of Ni₃IrGe₄.", "This is the lowest state found from nine collinear starts. The list's distances and energies, per Co, are from rougher runs with fewer k-points, on the structure relaxed from parallel spins. With the two compared states relaxed and with the full k-points, the lowest of them loses its moments."]}, "run_times": {"relaxation_and_ground_state": ["The learned potential PET-OMat, first guess at the structure, which DFT may not use (8 atoms): 8 s on 4 vCPUs (AMD EPYC).", "r²SCAN single point, 6 runs (8 atoms): from 20 s (420 k-points, light settings) to 24 s (490 k-points, light settings) on 4 vCPUs (AMD EPYC), summing to 2.2 min.", "r²SCAN single point, 14 runs: from 13 s (8 atoms, 420 k-points, spin-polarised, light settings) to 2.0 min (16 atoms, 420 k-points, spin-polarised) on 16 vCPUs (AMD EPYC), summing to 9.1 min.", "r²SCAN relaxation, 5 runs: from 16 s (8 atoms, 360 k-points, 6 steps) to 4.3 min (16 atoms, 420 k-points, spin-polarised, 8 steps) on 16 vCPUs (AMD EPYC), summing to 9.0 min.", "r²SCAN single point with band energies (8 atoms, 420 k-points, bands at 547 k-points): 17 s on 16 vCPUs (AMD EPYC).", "Together these used 5.0 vCPU-hours."]}}